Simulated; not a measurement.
{"formula": "AgCd(SO4)2", "space_group": "C2/m", "property": "altermagnetism and spin splitting", "method": {"name": "r²SCAN", "program": "dft", "known_error": "Its classing of a given order agreed with a second analysis for all 137 antiferromagnets in our tests, so it is as sure as the calculated order and structure."}, "notes": ["These values belong to the calculated collinear order, which may well not be the real one, and another order would have others.", "In the calculated order, spins are opposed in half of the Ag–Ag pairs at 4.92 Å and in all at 5.42 Å. The real crystal's pattern can be another.", "The remaining notes are on the crystal's structure and ground state.", "r²SCAN can choose the wrong magnetic order, or give one to a crystal that really has none."], "caution": "The crystal's structure or ground state is in some doubt; see the notes after the results.", "structure": {"cell": {"a": 8.212, "b": 5.423, "c": 7.183, "beta": 94.28}, "sites": [["Ag", "2a", 0, 0, 0], ["Cd", "2c", 0, 0, 0.5], ["S", "4i", 0.3536, 0, 0.2522], ["O", "4i", 0.2541, 0, 0.0714], ["O", "4i", 0.2576, 0, 0.4153], ["O", "8j", 0.0403, 0.2764, 0.7429]], "relaxed_in": "r²SCAN", "starting_structure": "a calculated one, made by putting other elements into a structure from the Materials Project or the Crystallography Open Database and relaxing it with the learned potential PET-OMat"}, "values": {"is_altermagnet": false, "largest_spin_moment_within_a_sphere_μB": 0.45}, "ground_state": {"method": "r²SCAN", "program": "dft", "energy_above_hull_meV_per_atom": 12, "magnetic_order": "antiferromagnetic"}, "notes_on_the_results": {"notes": ["It isn't an altermagnet, since a translation takes one spin's atoms to the other's, which makes the two spins' bands the same at every k-point. None of the orders that were searched is one.", "The remaining notes are on the crystal's structure and ground state.", "Without a U, the gap in r²SCAN of a compound with moments on an open d shell can be several times too narrow."]}}